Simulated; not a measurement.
{"material": "amorphous La₂O₃", "defect": "As in place of La", "method": "These results are calculated by density functional theory, in the hybrid HSE06 unless a key names another functional. The film is modelled by 6 periodic cells, with no surface, which were chosen from 9 for a low energy and a wide gap. First the learned potential PET-MAD-S 1.6 quenched them from the melt at about 400 K/ps, with springs to keep hot anions from pairing. r²SCAN then aged each by keeping whichever of over 100 local disturbances lowered it, and r²SCAN+rVV10 relaxed it to zero stress. Plain r²SCAN then relaxed its atoms once more. Each site is a random La atom of a cell. The film only relaxes about the defect, and isn't melted or annealed with it, so an impurity that was there during growth may be bonded otherwise. Our plane-wave PAW DFT code relaxed each charge at fixed volume and spin, first in r²SCAN (500 eV) from distorted starts and from the neighbouring charges' structures, and then in HSE06 (450 eV) from the best of those, at Γ. Spin–orbit coupling and zero-point motion are left out. Charged cells have Kumagai and Oba's correction, and vertical levels that of Gake et al., both in our own code, with the film's dielectric constants from perturbation theory in r²SCAN, at Γ in one to three of its cells.", "known_error": "In our tests, mostly on vacancies, H and main-group guests in oxides and nitrides, a site's thermodynamic level in HSE06 moved by 0.05 eV in VASP at the same structures (root mean square), by 0.2 in a cell four times as large, and by 0.2 with 60% more starts, which moved a mean of six sites by 0.1. Most hardly moved, and a few by 1 eV or more. Those starts moved HSE06's vertical levels by 0.4 eV, and formation energies in both HSE06 and r²SCAN by 0.2, apart from two sites in Si₃N₄. Where we compared them, HSE06's gaps of such cells lay from about 1.5 eV under measured ones (SiO₂ and AlN) to about 1 over (Nb₂O₅), so whether a level near an edge is in a real film's gap isn't settled.", "check_against_measurements": "In HSE06, eleven vertical levels in amorphous oxides were 0.9 eV from measured absorption, photoemission and detrapping energies (root mean square), which misses our bar of 0.6, though an absorption also has the attraction that these leave out. The error in a change was 1.2 eV, against 2.1 for predicting none. HSE06's thermodynamic levels in two silicate glasses failed against redox potentials in melts: under 80% of pairs were in order, and changes were worse than predicting none. A melt compensates each charge and these cells don't, and the errors follow the defect's charge, by about 1 eV for each unit.", "definitions": "A level is the Fermi level at which two relaxed charges are equal in energy, whatever barrier lies between them. A vertical level keeps the atoms of its first charge, and has no attraction between electron and hole. Each method's edges are its own highest filled and lowest empty levels of the same cell with nothing added. They can be tail states, and they and the film's own traps can lie on the miscoordinated atoms that a fast quench leaves. U is the level at which a charge gains an electron less that at which it loses one. It is given only at sites where every carrier is on or beside the defect, and the spin on the As changes in both steps with no bond between anions made or broken, so its mean needn't be the difference of the mean levels. A carrier counts as spread if under about half of it lies in a sphere of 15 atoms' volume. So small a cell can't hold a shallow, hydrogen-like state. A state with no unpaired electron is spin-restricted. Each method has its own state of each charge, which is the lowest that it found, except that one with a spread carrier has to be 0.7 eV lower to count, and one with a carrier trapped elsewhere 0.5 eV. Charges that weren't tried can be lower, as the film itself can trap further carriers. A bond is any contact within 0.45 Å of the covalent radii's sum that no third atom bridges at over 80°. Formation energies have the Fermi level at the method's own valence edge, and exchange atoms with black As and double hcp La. They leave out what the glass itself gained, where undoing the defect shows a gain. If the As held all the change, its formal valence would be the charge plus 3. An atom's spin or share is that in its Voronoi cell.", "charges_tried": ["+2", "+1", "0", "−1"], "site": "1 of 6", "caution": "Some of these results are doubtful; see the notes after them.", "place_angstrom": [8.68, 6.9, 11.78], "bonds_of_the_La_that_was_there_in_r2scan": "O at 2.35, O at 2.40, O at 2.42, O at 2.46, O at 2.53, O at 2.57, O at 3.17 Å", "the_host_cells_atoms_by_number_of_bonds_in_r2scan": {"La": {"5": 2, "6": 22, "7": 17, "8": 1}, "O": {"3": 2, "4": 44, "5": 15, "6": 2}}, "structure_before_relaxing_made_from_the_r2scan_host": {"lattice_angstrom": [[12.027, 0.23, 0.23], [0.225, 12.414, -0.317], [0.245, -0.328, 12.133]], "positions_angstrom": {"La1": [8.21, 11.82, 6.51], "La2": [6.06, 0.1, 10.28], "La3": [2.31, 11.12, 9.7], "La4": [4.23, 10.18, 3.52], "La5": [5.82, 3.58, 11.82], "La6": [10.24, 11.91, 10.28], "La7": [8.06, 4.83, 2.61], "La8": [2.68, 5.59, 10.48], "La9": [1.64, 2.22, 10.28], "La10": [10.46, 7.85, 5.32], "La11": [8.44, 8.94, 8.68], "La12": [3.69, 0.41, 1.14], "La13": [6.08, 7.59, 5.55], "La14": [1.89, 1.33, 4.78], "La15": [4.69, 2.47, 7.89], "La16": [1.86, 6.72, 3.96], "La17": [10.92, 2.04, 8.06], "La18": [7.89, 3.05, 5.91], "La19": [10.48, 9.98, 0.78], "La20": [12.02, 8.44, 9.94], "La21": [5.65, 0.74, 4.33], "La22": [10.21, 0.74, 4.25], "La23": [6.44, 10.21, 0.36], "La24": [6.69, 5.4, 8.74], "La25": [4.8, 11.11, 6.89], "La26": [12.77, 10.44, 3.64], "La27": [10.15, 3.08, 11.61], "La28": [5.02, 7.0, 1.94], "La29": [11.16, 4.2, 4.68], "La30": [8.05, 9.98, 3.64], "La31": [2.45, 8.18, 7.1], "La32": [12.13, 0.87, 1.32], "La33": [2.09, 3.74, 1.67], "La34": [11.43, 6.48, 1.63], "La35": [10.75, 5.68, 8.29], "La36": [7.64, 1.15, 1.41], "La37": [1.79, 4.49, 6.97], "La38": [4.96, 8.41, 9.93], "La39": [-0.36, 10.62, 6.63], "La40": [4.68, 4.27, 4.52], "La41": [2.13, 8.89, 0.52], "O42": [6.67, 15.31, 3.55], "O43": [10.18, 0.83, 12.66], "O44": [6.18, 3.08, 9.66], "O45": [8.02, 11.68, 11.45], "O46": [12.71, 5.19, 3.24], "O47": [3.74, 9.72, 8.36], "O48": [10.08, 10.51, 5.04], "O49": [8.19, 8.41, 5.53], "O50": [3.61, -0.27, 5.23], "O51": [4.93, 5.98, 10.16], "O52": [11.24, 11.61, 2.31], "O53": [4.13, 9.05, 5.65], "O54": [0.99, 9.72, 8.24], "O55": [7.79, 3.27, 0.75], "O56": [0.81, 8.76, 5.38], "O57": [8.37, 9.17, 1.33], "O58": [9.26, 3.05, 3.93], "O59": [9.66, 4.15, 6.99], "O60": [2.84, 3.67, 8.86], "O61": [6.36, 1.2, 6.61], "O62": [0.34, 0.31, 9.21], "O63": [3.15, 6.08, 5.79], "O64": [12.26, -0.14, 5.5], "O65": [0.18, 1.83, 3.12], "O66": [6.65, 5.93, 0.74], "O67": [6.82, 10.91, 8.23], "O68": [5.76, 1.3, 12.34], "O69": [12.46, 2.97, 6.36], "O70": [11.65, 3.73, 9.54], "O71": [9.92, 6.11, 3.69], "O72": [10.47, 8.05, 7.76], "O73": [12.19, 3.25, 0.33], "O74": [6.25, 5.93, 3.83], "O75": [5.4, -0.7, 2.39], "O76": [9.75, 11.13, 8.1], "O77": [3.37, 2.08, 2.91], "O78": [2.57, 8.07, 10.4], "O79": [2.37, 11.26, 1.96], "O80": [3.37, 2.91, 5.96], "O81": [1.17, 6.3, 8.57], "O82": [11.95, 6.03, 6.03], "O83": [6.0, 8.74, 3.21], "O84": [3.52, 5.35, 2.78], "O85": [7.18, 8.46, 10.69], "O86": [1.92, 6.2, 12.65], "O87": [3.96, 0.41, 8.9], "O88": [8.23, 12.45, 3.33], "O89": [9.57, 5.42, 0.74], "O90": [2.79, 8.46, 2.81], "O91": [9.47, 1.61, 9.86], "O92": [2.41, 12.83, 11.41], "O93": [6.44, 10.93, 5.06], "O94": [6.06, 4.38, 6.74], "O95": [6.32, 7.57, 7.95], "O96": [8.83, 6.16, 9.56], "O97": [11.71, 8.67, 2.54], "O98": [3.4, 3.55, 11.76], "O99": [4.47, 8.76, 0.38], "O100": [9.95, 9.49, 10.46], "O101": [0.57, 10.22, 11.31], "O102": [11.13, 7.52, 11.95], "O103": [4.73, -1.43, 11.38], "O104": [9.4, 1.2, 6.42], "As105": [8.68, 6.9, 11.78]}}, "gap_in_hse06_ev": 4.92, "gap_in_r2scan_ev": 3.86, "levels": [{"charges": "+2/+1", "above_valence_edge_in_hse06_ev": 3.29, "below_conduction_edge_in_hse06_ev": 1.63, "above_valence_edge_in_r2scan_ev": 2.45}, {"charges": "+1/0", "above_valence_edge_in_hse06_ev": 1.21, "below_conduction_edge_in_hse06_ev": 3.71, "above_valence_edge_in_r2scan_ev": 0.58}, {"charges": "0/−1", "above_valence_edge_in_hse06_ev": 3.68, "below_conduction_edge_in_hse06_ev": 1.24, "above_valence_edge_in_r2scan_ev": 2.79}, {"charges": "+2/0", "above_valence_edge_in_hse06_ev": 2.25, "below_conduction_edge_in_hse06_ev": 2.67, "above_valence_edge_in_r2scan_ev": 1.51}], "vertical_levels": [{"from_charge": "+1", "to_charge": "+2", "above_valence_edge_in_hse06_ev": 0.54, "below_conduction_edge_in_hse06_ev": 4.38}, {"from_charge": "+1", "to_charge": "0", "above_valence_edge_in_hse06_ev": 3.54, "below_conduction_edge_in_hse06_ev": 1.39}, {"from_charge": "−1", "to_charge": "0", "above_valence_edge_in_hse06_ev": 0.82, "below_conduction_edge_in_hse06_ev": 4.1}], "u_by_charge_in_hse06_ev": {"+1": -2.08, "0": 2.47}, "states_in_hse06": [{"charge": "+2", "unpaired_electrons": 0, "lowest_of_the_charges_tried_at_fermi_levels": "below 2.25 eV", "correction_included_in_hse06_ev": 0.06, "bonds_of_the_added_As": "O at 1.66, O at 1.70, O at 1.71, O at 1.71 Å", "other_minima": [{"uncorrected_energy_over_this_in_hse06_ev": 0.09, "unpaired_electrons": 0}], "unpaired_electrons_tried_in_either_method": [0], "starts": {"HSE06": 2, "r²SCAN": 12}, "largest_force_ev_per_angstrom": 0.016, "relaxed_positions_of_atoms_that_moved_over_0.15_angstrom": {"La1": [8.22, 11.98, 6.71], "La5": [5.92, 3.52, 11.66], "La6": [10.46, 11.89, 10.35], "La7": [7.93, 4.68, 2.81], "La9": [1.53, 2.36, 10.41], "La10": [10.46, 7.48, 4.75], "La11": [8.55, 9.1, 8.91], "La13": [6.27, 7.71, 5.47], "La15": [4.54, 2.38, 7.88], "La17": [11.14, 1.81, 8.02], "La19": [10.44, 9.64, 0.76], "La20": [12.16, 8.46, 9.85], "La22": [10.16, 0.63, 4.36], "La24": [6.71, 5.41, 8.55], "La27": [10.01, 3.12, 11.32], "La29": [11.26, 3.96, 4.35], "La30": [8.06, 10.19, 3.67], "La32": [12.15, 0.55, 1.35], "La33": [2.31, 3.86, 1.59], "La34": [11.58, 6.26, 1.27], "La35": [10.62, 5.68, 8.08], "La36": [7.81, 1.14, 1.31], "La37": [1.64, 4.4, 6.96], "La39": [-0.46, 10.27, 6.53], "La40": [4.58, 4.33, 4.68], "La41": [2.12, 8.74, 0.43], "O42": [6.64, 15.46, 3.67], "O43": [10.3, 0.97, 12.55], "O44": [6.09, 2.67, 9.67], "O46": [12.75, 5.19, 3.08], "O48": [9.79, 10.93, 5.18], "O49": [8.4, 8.26, 5.08], "O51": [4.92, 5.99, 9.99], "O52": [11.15, 11.37, 2.33], "O55": [7.95, 3.43, 0.76], "O56": [0.77, 8.58, 5.32], "O57": [8.34, 9.71, 1.47], "O59": [8.71, 4.82, 7.32], "O60": [2.7, 3.61, 8.85], "O62": [0.47, 0.43, 9.38], "O63": [2.92, 6.04, 5.78], "O64": [12.26, -0.36, 5.55], "O65": [0.07, 1.64, 3.12], "O66": [6.74, 6.09, 0.66], "O68": [5.88, 1.34, 12.43], "O69": [12.34, 2.85, 6.23], "O70": [11.54, 3.73, 9.21], "O71": [9.95, 5.78, 3.26], "O72": [10.38, 7.99, 8.09], "O73": [12.04, 4.1, 0.11], "O78": [2.72, 8.01, 10.34], "O79": [2.28, 11.36, 2.05], "O80": [3.21, 2.87, 5.95], "O82": [11.58, 5.76, 5.96], "O85": [7.54, 7.78, 10.96], "O86": [2.26, 6.07, 12.74], "O88": [8.18, 12.66, 3.23], "O89": [9.36, 6.85, 0.32], "O92": [2.39, 13.05, 11.57], "O93": [6.54, 11.0, 5.19], "O94": [5.79, 4.27, 6.81], "O95": [6.6, 7.64, 7.98], "O96": [8.33, 5.17, 10.5], "O97": [11.69, 8.3, 2.81], "O98": [3.55, 3.57, 11.68], "O99": [4.57, 8.66, 0.28], "O100": [10.11, 9.48, 10.6], "O101": [0.56, 10.51, 11.32], "O102": [12.19, 7.76, 12.02], "O104": [9.39, 1.39, 6.5], "As105": [8.14, 6.37, 11.7]}}, {"charge": "+1", "unpaired_electrons": 1, "carriers": "on or beside the defect", "correction_included_in_hse06_ev": -0.03, "bonds_of_the_added_As": "O at 1.76, O at 1.76, O at 1.90, O at 1.91 Å", "atoms_with_most_spin": [{"atom": "As105", "spin": 0.36}, {"atom": "O85", "spin": 0.24, "from_the_added_atom_angstrom": 1.9, "bonds": "As at 1.91, La at 2.58, La at 2.65, La at 2.68 Å"}, {"atom": "O89", "spin": 0.23, "from_the_added_atom_angstrom": 1.9, "bonds": "As at 1.90, La at 2.42, La at 2.61, La at 2.69 Å"}], "other_minima": [{"uncorrected_energy_over_this_in_hse06_ev": 0.22, "unpaired_electrons": 1}, {"uncorrected_energy_over_this_in_hse06_ev": 0.78, "unpaired_electrons": 1, "carriers": "some trapped elsewhere in the film"}], "unpaired_electrons_tried_in_either_method": [1], "starts": {"HSE06": 3, "r²SCAN": 23}, "largest_force_ev_per_angstrom": 0.022, "relaxed_positions_of_atoms_that_moved_over_0.15_angstrom": {"La2": [6.06, -0.08, 10.33], "La5": [5.8, 3.43, 11.8], "La6": [10.45, 12.01, 10.16], "La19": [10.24, 10.25, 0.55], "La23": [6.44, 10.0, 0.5], "La27": [10.06, 3.16, 11.52], "La34": [11.33, 6.66, 1.66], "O45": [8.05, 11.47, 11.5], "O46": [12.61, 5.25, 3.15], "O49": [8.23, 8.36, 5.39], "O51": [4.75, 6.09, 9.88], "O56": [0.91, 8.88, 5.49], "O57": [8.41, 9.44, 1.53], "O62": [0.35, 0.33, 9.03], "O66": [6.69, 6.02, 0.37], "O72": [10.27, 7.88, 7.91], "O77": [3.19, 1.98, 2.75], "O79": [2.38, 11.05, 1.92], "O85": [7.4, 7.86, 10.84], "O86": [1.89, 6.04, 12.66], "O89": [9.36, 5.77, 0.57], "O90": [2.95, 8.29, 2.77], "O95": [6.51, 7.59, 7.96], "O96": [8.67, 5.51, 10.21], "O97": [11.81, 8.24, 3.27], "O99": [4.49, 8.57, 0.29], "O101": [0.38, 10.8, 11.11], "O102": [11.93, 8.21, 12.36], "O103": [4.81, -1.6, 11.41], "As105": [8.32, 6.42, 11.69]}}, {"charge": "0", "unpaired_electrons": 0, "carriers": "on or beside the defect", "lowest_of_the_charges_tried_at_fermi_levels": "above 2.25 eV and below 3.68 eV", "bonds_of_the_added_As": "O at 1.78, O at 1.78, O at 1.79 Å", "other_minima": [{"uncorrected_energy_over_this_in_hse06_ev": 0.32, "unpaired_electrons": 0}], "unpaired_electrons_tried_in_either_method": [0, 2], "starts": {"HSE06": 3, "r²SCAN": 36}, "largest_force_ev_per_angstrom": 0.016, "relaxed_positions_of_atoms_that_moved_over_0.15_angstrom": {"La1": [8.25, 11.96, 6.47], "La2": [6.05, -0.55, 10.51], "La5": [5.84, 3.34, 11.7], "La6": [10.55, 12.06, 10.13], "La11": [8.45, 9.15, 8.72], "La13": [6.14, 7.36, 5.68], "La15": [4.63, 2.24, 7.97], "La19": [10.14, 10.35, 0.53], "La23": [6.46, 9.91, 0.64], "La26": [12.62, 10.4, 3.61], "La27": [10.04, 3.17, 11.5], "La34": [11.35, 6.72, 1.68], "O44": [6.11, 3.12, 9.5], "O45": [8.16, 11.47, 11.79], "O46": [12.6, 5.28, 3.15], "O49": [8.15, 8.28, 5.42], "O51": [4.85, 5.99, 9.95], "O53": [4.28, 8.93, 5.7], "O56": [1.0, 8.91, 5.5], "O57": [8.48, 9.34, 1.62], "O61": [6.4, 1.33, 6.54], "O62": [0.34, 0.42, 9.07], "O66": [6.69, 5.88, 0.5], "O67": [6.89, 11.03, 8.08], "O68": [5.8, 1.1, 12.27], "O72": [10.31, 7.89, 7.91], "O73": [12.08, 3.34, 0.26], "O79": [2.36, 11.08, 1.99], "O83": [5.96, 8.77, 2.96], "O85": [6.88, 9.43, 10.45], "O87": [3.99, 0.25, 8.93], "O89": [9.37, 5.77, 0.63], "O90": [2.92, 8.3, 2.75], "O91": [9.56, 1.73, 9.82], "O92": [2.4, 12.99, 11.46], "O94": [6.21, 4.79, 6.53], "O95": [6.6, 7.56, 8.08], "O96": [8.59, 5.29, 10.33], "O97": [11.82, 8.22, 3.35], "O99": [4.53, 8.49, 0.25], "O100": [10.09, 9.58, 10.37], "O101": [0.41, 10.85, 11.15], "O102": [11.9, 8.31, 12.43], "O103": [4.26, -1.54, 11.5], "As105": [8.36, 6.26, 11.81]}}, {"charge": "−1", "unpaired_electrons": 1, "carriers": "on or beside the defect", "lowest_of_the_charges_tried_at_fermi_levels": "above 3.68 eV", "correction_included_in_hse06_ev": 0.14, "bonds_of_the_added_As": "O at 1.75, O at 1.77 Å", "atoms_with_most_spin": [{"atom": "As105", "spin": 0.62}, {"atom": "O96", "spin": 0.12, "from_the_added_atom_angstrom": 1.8, "bonds": "As at 1.77, La at 2.57, La at 2.59, La at 2.88 Å"}, {"atom": "O89", "spin": 0.1, "from_the_added_atom_angstrom": 1.8, "bonds": "As at 1.75, La at 2.47, La at 2.62, La at 2.78 Å"}], "unpaired_electrons_tried_in_either_method": [1], "starts": {"HSE06": 2, "r²SCAN": 28}, "largest_force_ev_per_angstrom": 0.031, "relaxed_positions_of_atoms_that_moved_over_0.15_angstrom": {"La2": [6.07, -0.56, 10.53], "La5": [5.76, 3.35, 11.83], "La6": [10.7, 12.05, 10.03], "La7": [7.87, 4.82, 2.6], "La11": [8.46, 9.15, 8.7], "La13": [6.1, 7.51, 5.7], "La15": [4.76, 2.35, 7.96], "La16": [1.71, 6.72, 4.07], "La17": [11.0, 2.15, 7.88], "La19": [10.05, 10.45, 0.51], "La20": [12.09, 8.5, 10.08], "La23": [6.42, 9.87, 0.67], "La26": [12.59, 10.38, 3.59], "La28": [4.83, 6.88, 2.06], "La33": [1.94, 3.84, 1.63], "La34": [11.29, 6.8, 1.69], "La39": [-0.22, 10.66, 6.6], "O45": [8.07, 11.39, 11.92], "O46": [12.5, 5.33, 3.09], "O53": [4.25, 8.98, 5.72], "O56": [0.99, 8.92, 5.52], "O57": [8.49, 9.26, 1.58], "O62": [0.4, 0.34, 8.96], "O63": [3.09, 6.07, 5.93], "O66": [6.16, 5.41, 1.05], "O67": [6.91, 11.03, 8.09], "O68": [5.81, 1.06, 12.34], "O69": [12.49, 3.03, 6.19], "O70": [11.94, 3.78, 9.25], "O71": [9.72, 6.06, 3.63], "O72": [10.3, 7.9, 7.88], "O73": [12.06, 3.23, 0.18], "O74": [6.16, 5.93, 3.96], "O75": [5.3, -0.82, 2.45], "O76": [9.83, 11.21, 8.0], "O83": [5.95, 8.77, 3.06], "O84": [3.31, 5.29, 2.96], "O85": [6.92, 9.38, 10.47], "O86": [1.81, 6.09, 12.6], "O87": [4.07, 0.3, 8.96], "O89": [9.41, 5.76, 0.48], "O91": [9.68, 1.74, 9.76], "O95": [6.58, 7.53, 8.09], "O96": [8.98, 5.29, 10.0], "O97": [11.75, 8.22, 3.4], "O99": [4.5, 8.47, 0.31], "O100": [10.1, 9.66, 10.35], "O101": [0.47, 10.82, 11.12], "O102": [11.91, 8.42, 12.5], "O103": [4.3, -1.58, 11.51], "As105": [9.04, 6.46, 11.33]}}], "notes_on_the_results": {"caution": ["This cell began to crystallise in the search, at one charge or more, by the strength of its Bragg reflections. So its levels and bonds needn't be an amorphous film's, and its searched states are given no formation energy."]}}